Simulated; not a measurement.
{"title": "Later ligand exchange, on hydroxylated monoclinic HfO₂(-111), with 2.3 terminal OH and 2.3 bridging OH per nm²: first TiCl₄ binds at O–H and loses Cl as HCl; and in this step the grafted group loses Cl as HCl to another O–H", "sort": "later ligand exchange", "process": "Steps of this sort occur in a precursor's half-cycle of atomic layer deposition. These molecules and this surface are one of many combinations that were calculated for comparison, and need not be a working process.", "equation": "O–H* + O–TiCl₃* → (O)₂TiCl₂* + HCl", "notation": "A star marks what is bound to the surface. The atoms before a grafted atom count the surface's hydrogens that its ligands have taken, and it may be bonded to more.", "surface": "hydroxylated monoclinic HfO₂(-111), with 2.3 terminal OH and 2.3 bridging OH per nm², carrying the product of O–H* + TiCl₄ → O–TiCl₃* + HCl. Its Ti atom is bonded to two O of the face's own", "molecules": ["TiCl₄, titanium tetrachloride", "HCl, hydrogen chloride"], "series": [{"series": "on several surfaces: first TiCl₄ binds at X–H and loses Cl as HCl; and in this step the grafted group loses Cl as HCl to another X–H", "what_changes": "the surface", "here": "hydroxylated monoclinic HfO₂(-111), with 2.3 terminal OH and 2.3 bridging OH per nm²"}, {"series": "on hydroxylated monoclinic HfO₂(-111), with 2.3 terminal OH and 2.3 bridging OH per nm²: first MCl₄ binds at O–H and loses Cl as HCl; and in this step the grafted group loses Cl as HCl to another O–H", "what_changes": "the central atom M", "here": "Ti"}, {"series": "on hydroxylated monoclinic HfO₂(-111), with 2.3 terminal OH and 2.3 bridging OH per nm²: first TiL₄ binds at O–H and loses L as HL; and in this step the grafted group loses L as HL to another O–H", "what_changes": "the ligand L", "here": "Cl"}, {"series": "on hydroxylated monoclinic HfO₂(-111), with 2.3 terminal OH and 2.3 bridging OH per nm²: TiCl₄ loses one Cl after another, the first as it arrives from the gas", "what_changes": "the number of ligands already lost", "here": 1}], "method": {"slab": "The slab was cut from the bulk crystal, with 3 trilayers, of which the lowest is held. Water was split on it, at places that were sought with the learned potential PET-MAD and ranked in r²SCAN+rVV10. Its back has the same ending, which is held too. The cell has r²SCAN+rVV10's own lattice constants. A terminal OH can lean over to bridge two Hf at almost no change of energy, so an adsorbate can move it. On the like face of ZrO₂ every OH is bridging. For this record DFT relaxed all but the 45 held atoms of the slab's 129 (Hf₃₆TiH₁₁O₇₈Cl₃), in a periodic cell of 11.87 by 12.09 Å at 114° (1.31 nm²) that is 27.5 Å high. Any DFT that went into making the slab beforehand, as for its lattice constants, was done in our DFT code, another plane-wave PAW code.", "dft": "Plane-wave PAW DFT in VASP 6.6.1, with a cutoff of 500 eV, the Γ point alone, Gaussian smearing of 0.01 eV and a dipole correction. Each gas is one molecule in a box, at the same cutoff. The PAW datasets are VASP's Cl_h, H_GW, Hf_sv_GW, O_GW_new and Ti_sv_GW, whose projectors are applied in real space on slabs. Structures were converged on r²SCAN+rVV10's own forces, to 0.03 eV/Å unless a doubt says otherwise, by our optimiser, in which a learned potential only chooses the next point. Each energy is then a single point from a fresh start, with its total moment held at a whole number. Where a closed shell on a slab had orbitals that polarise easily, or a narrow gap, a start with opposed moments was tried too, and a triplet if that won, if the gap was narrow or, in r²SCAN+rVV10, if one atom had filled and empty levels close together. A molecule with a small gap was tried at other total moments. Other methods began from r²SCAN+rVV10's moments, and on a slab kept an open shell's total. The lowest state is given, and that search can miss a lower one. The values in HSE06-D3(BJ), rev-vdW-DF2 and RPBE are such single points on r²SCAN+rVV10's structures, and not those methods' own minima or saddles. RPBE has no dispersion term, so can put a state that dispersion binds, as it does a large adsorbed molecule, far too high. Short launches in RPBE start each run, seed its spins, and print the charges of r²SCAN+rVV10's orbitals, which they then hold still. Their energies and forces, of which VASP can warn, aren't used.", "search": "Paths were searched with the potential PET-MAD (PET-MAD-S 1.6, learned from r²SCAN without spin), with D3(BJ) added. From 24 choices of reacting atoms it relaxed 193 poses with the bonds half made, tried to climb from 33 of them to saddles, and drove the bonds from 20 other starts, and found 17 paths, repeats included. The choices were of these sorts: at an OH bonded to two Hf, with that group's own hydrogen; at an O atom bonded to three Hf, with the proton of a neighbour, an OH bonded to two Hf; with the proton of an OH bonded to two Hf, the Ti keeping the bonds that it has; with the proton of an OH bonded to one Hf, the Ti keeping the bonds that it has. A second learned potential made 174 further searches for saddles. 7 of the lowest paths were then tried in DFT. The record gives one that runs downhill from the gas if there is one, and otherwise the lowest, preferring those without side reactions. Each saddle has a negative curvature in DFT, and was followed down on both sides. A lower path, or another reaction altogether, may exist.", "zero_point_terms": "They are harmonic, from the vibrations of 10 atoms at and around the reacting bonds, with all the others held. Each is for r²SCAN+rVV10's own states, and needn't suit a method whose value is between others. DFT's are from central differences of 0.03 Å, which soften the turning of an X–H, so that a free H₂'s or HF's reads up to about 200i cm⁻¹. "}, "known_errors": ["This sort of step missed our check against measurements. Against 4 measured apparent activation energies, of silanes with silica's OH and of water with Al–CH₃, with zero-point terms added, r²SCAN+rVV10 was off by 0.27 eV on average (31% of their mean size), and too low in 2. On the same structures the error was 0.26 eV (30%) in HSE06-D3(BJ), 0.28 eV (33%) in rev-vdW-DF2, 0.48 eV (56%) in RPBE. Of 5 differences over 0.3 eV between those cases, r²SCAN+rVV10 had the right sign in 3, and was off by 0.45 eV (55%) on average. One reference was measured in supercritical CO₂, and one is our slope through two measured rates. No barrier of a metal precursor, or on a nitride, was checked. As a rough test of energies, one molecule's ligand exchanges in r²SCAN+rVV10 released this share of a whole cycle's measured heat, which includes the film's condensation: 72% for Al₂O₃. These checks, and any counts of repeated searches, are from calculations in our DFT code, another code. On our DFT code's structures for 81 cases, VASP's barriers and energies differed from that code's by a mean 0.016 eV in r²SCAN+rVV10 (1.4% of their mean size), by 0.009 eV or less in HSE06-D3(BJ) and RPBE (under 1%), and by 0.031 eV in rev-vdW-DF2 (3%). In the 38 quickest of 64 cases that were repeated whole, r²SCAN+rVV10's values differed by a median 0.013 eV (1%). But three of those searches ended with another path or site, and had values up to fourfold, or 1.5 eV, apart.", "In 97 random steps of this kind, searched with one potential, a second search with twice the tries found a path more than 0.1 eV lower, or one with no barrier, in 16, where barriers averaged 0.9 eV. Three slower ones hadn't ended, and neither search can find a mechanism that wasn't among its routes.", "In our DFT code, a finer k-mesh moved barriers and reaction energies by under 0.01 eV on average (under 1%), and by 0.17 eV at most.", "Energies are electronic ones, extrapolated to no smearing, with no zero-point, thermal or entropy terms and no spin–orbit coupling. They hold for this slab and coverage, and the slab's size wasn't varied for this case."], "doubts": ["Some of these results are doubtful; see the notes after them."], "reacting_bonds": {"site_and_mechanism": "with the proton of an OH bonded to two Hf, the Ti keeping the bonds that it has", "bonds_to_form": ["H118–Cl127"], "bonds_to_break": ["O115–H118"], "bonds_free_to_break_or_stay": ["Ti126–Cl127"]}, "outcome": "One saddle was found on the path. The path's largest rise is from the surface before the step to the products apart.", "values": [{"quantity": "barrier"}, {"quantity": "reverse barrier"}, {"quantity": "largest rise"}, {"quantity": "reaction energy", "definition": "The energy of the products apart less that of the surface before the step. It's negative where the step releases energy. The surface after was relaxed from this path's end, and may not be in its lowest form.", "eV": {"HSE06-D3(BJ)": 2.29, "rev-vdW-DF2": 2.09, "RPBE": 1.5}, "zero_point_term_to_add_eV": {"r²SCAN+rVV10": -0.14}}, {"quantity": "reaction energy to the lowest product found", "definition": "The same equation's energy, to the lowest product of a separate search over sites and conformers, which a learned potential proposed and DFT relaxed. No path to that product was calculated. This case's series take this value. Its route or site, before it relaxed: at an OH bonded to two Hf, with that group's own hydrogen. In it Hf107 is bonded to O83, O96, O116, O85, O109 and O114; O115 is bonded to Ti126, Hf92 and Hf108; Ti126 is bonded to O121, O115, Cl128 and Cl127.", "eV": {"r²SCAN+rVV10": 1.7, "HSE06-D3(BJ)": 1.73, "rev-vdW-DF2": 1.46, "RPBE": 0.7}, "agreement": "The slab's 3 methods with dispersion agree on the sign, and span 0.27 eV, or 16% of r²SCAN+rVV10's value. RPBE, without dispersion, has the same sign as r²SCAN+rVV10."}, {"quantity": "reaction energy before anything leaves", "definition": "The energy of the path's end less that of the surface before the step.", "eV": {"r²SCAN+rVV10": 1.93, "HSE06-D3(BJ)": 1.92, "rev-vdW-DF2": 1.79, "RPBE": 1.59}, "agreement": "The slab's 3 methods with dispersion agree on the sign, and span 0.14 eV, or 7% of r²SCAN+rVV10's value. RPBE, without dispersion, has the same sign as r²SCAN+rVV10.", "zero_point_term_to_add_eV": {"r²SCAN+rVV10": -0.11}}, {"quantity": "desorption energy of what leaves", "definition": "The energy of the products apart less that of the path's end. It includes the surface's relaxation afterwards, and no barrier to it was searched for.", "eV": {"r²SCAN+rVV10": 0.39, "HSE06-D3(BJ)": 0.36, "rev-vdW-DF2": 0.3, "RPBE": -0.09}, "agreement": "The slab's 3 methods with dispersion agree on the sign, and span 0.09 eV, or 23% of r²SCAN+rVV10's value. RPBE, without dispersion, has the opposite sign to r²SCAN+rVV10.", "zero_point_term_to_add_eV": {"r²SCAN+rVV10": -0.04}}], "notes": ["HSE06-D3(BJ)'s exact exchange is on VASP's coarser grid (PRECFOCK = Fast). "], "states": {"about": "All of these are r²SCAN+rVV10's, unless a key names another method. An atom's number is its place in the cell, and a bonded neighbour is any atom within about 1.3 times the sum of the covalent radii, which at a saddle can be a mere contact. Energies count from the surface before the step, with any arriving gas far away. An imaginary wavenumber is from DFT's curvature along a direction that the optimiser's model gave, so its size is roughly a lower limit. Stiff vibrations are the harmonic ones above 1300 cm⁻¹, of the atoms around the reacting bonds alone. A slab's gap and edges are those of the whole thin slab at its k-points, surface states and underside included, so they aren't the material's own. Where a molecule has no bound empty level, its LUMO is a state of its box. The dipole is the whole cell's, and is positive where its positive end is on top. Bader's charges are from VASP's smooth valence density, in basins that critic2 found, and in tests lay up to 0.23 e from those of our DFT code (about 6% of Si's, and 10% of H's). ", "in_order": [{"state": "the surface before the step", "is": "a minimum", "energy_eV": 0.0, "lengths_Å": {"H118–Cl127": 4.09, "O115–H118": 0.97, "Ti126–Cl127": 2.24}, "stiff_vibrations_per_cm": [3586], "bonded_neighbours_Å": {"O115": "H118 0.97, Hf108 2.14, Hf92 2.18", "H118": "O115 0.97", "Ti126": "O121 1.73, O109 2.03, Cl127 2.24, Cl128 2.33, Cl129 2.33", "Cl127": "Ti126 2.24"}, "bader_charges_e": {"O115": -1.33, "H118": 0.66, "Ti126": 2.12, "Cl127": -0.57}, "gap_eV": {"r²SCAN+rVV10": 3.4, "HSE06-D3(BJ)": 4.67}, "band_edges_from_the_vacuum_eV": {"r²SCAN+rVV10": {"highest_filled": -7.77, "lowest_empty": -4.37}, "HSE06-D3(BJ)": {"highest_filled": -8.53, "lowest_empty": -3.86}}, "dipole_e_Å": -0.53}, {"state": "the path's start", "is": "a minimum", "energy_eV": 0.0, "lengths_Å": {"H118–Cl127": 4.09, "O115–H118": 0.97, "Ti126–Cl127": 2.24}}, {"state": "the saddle", "is": "a saddle", "lengths_Å": {"H118–Cl127": 1.29, "O115–H118": 2.87, "Ti126–Cl127": 2.96}, "angles_deg": {"O115–H118–Cl127": 166, "Ti126–Cl127–H118": 77}, "stiff_vibrations_per_cm": [2815], "bonded_neighbours_Å": {"O115": "Hf108 1.98, Hf92 1.99", "H118": "Cl127 1.29", "Ti126": "O121 1.71, O109 1.81, Cl129 2.26, Cl128 2.29, Cl127 2.96", "Cl127": "H118 1.29, Ti126 2.96"}, "bader_charges_e": {"O115": -1.23, "H118": 0.37, "Ti126": 2.09, "Cl127": -0.34}, "gap_eV": {"r²SCAN+rVV10": 2.83, "HSE06-D3(BJ)": 4.09}, "dipole_e_Å": 0.09}, {"state": "the path's end", "is": "a minimum", "energy_eV": 1.93, "lengths_Å": {"H118–Cl127": 1.29, "O115–H118": 3.94, "Ti126–Cl127": 2.83}, "stiff_vibrations_per_cm": [2867], "bonded_neighbours_Å": {"O115": "Hf92 1.98, Hf108 1.98", "H118": "Cl127 1.29", "Ti126": "O121 1.71, O109 1.81, Cl129 2.28, Cl128 2.28, Cl127 2.83", "Cl127": "H118 1.29, Ti126 2.83"}, "bader_charges_e": {"O115": -1.22, "H118": 0.35, "Ti126": 2.09, "Cl127": -0.32}, "gap_eV": {"r²SCAN+rVV10": 2.79, "HSE06-D3(BJ)": 4.04}, "dipole_e_Å": 0.23}, {"state": "the surface after the step", "is": "a minimum", "bonded_neighbours_Å": {"O115": "Hf92 1.97, Hf108 1.97", "Ti126": "O121 1.71, O109 1.79, Cl128 2.24, Cl129 2.27"}, "bader_charges_e": {"O115": -1.21, "Ti126": 2.08}, "gap_eV": {"r²SCAN+rVV10": 3.06, "HSE06-D3(BJ)": 4.3}, "band_edges_from_the_vacuum_eV": {"r²SCAN+rVV10": {"highest_filled": -6.89, "lowest_empty": -3.83}, "HSE06-D3(BJ)": {"highest_filled": -7.59, "lowest_empty": -3.29}}, "dipole_e_Å": -0.01, "other_bonds_since_the_reactants": "Hf100–Cl128 parted"}, {"state": "the leaving gas", "is": "a molecule of HCl", "lengths_Å": {"H118–Cl127": 1.28}, "stiff_vibrations_per_cm": [2976], "bonded_neighbours_Å": {"H118": "Cl127 1.28", "Cl127": "H118 1.28"}, "bader_charges_e": {"H118": 0.3, "Cl127": -0.3}, "homo_lumo_gap_eV": {"r²SCAN+rVV10": 7.79, "HSE06-D3(BJ)": 8.3}}]}, "structures": {"about": "Positions in Å of the reacting groups and the atoms that hold them, with the vacuum along +z. The slab is periodic in its plane, so two bonded atoms may be printed a cell apart. The minima and saddles are r²SCAN+rVV10's.", "the path's start": "Hf92 7.73 5.34 14.49; Hf108 4.99 7.16 15.03; O109 10.31 8.93 15.56; O115 6.67 6.36 16.09; H118 7.18 7.02 16.58; O121 8.11 8.79 16.80; Ti126 9.69 8.82 17.49; Cl127 9.24 8.70 19.68; Cl128 10.94 6.86 17.56; Cl129 10.54 10.98 17.69", "the saddle": "Hf92 7.65 5.42 14.61; Hf108 5.06 7.12 15.09; O109 10.35 8.93 15.59; O115 6.64 6.37 16.03; H118 7.47 7.50 18.54; O121 8.14 9.04 16.80; Ti126 9.77 8.88 17.29; Cl127 8.12 7.93 19.56; Cl128 10.81 6.88 17.70; Cl129 10.55 10.90 17.93", "the path's end": "Hf92 7.65 5.42 14.61; Hf108 5.06 7.12 15.09; O109 10.35 8.92 15.59; O115 6.64 6.36 16.02; H118 7.53 8.69 19.07; O121 8.16 9.08 16.84; Ti126 9.80 8.92 17.31; Cl127 8.55 8.73 19.84; Cl128 10.73 6.89 17.77; Cl129 10.64 10.96 17.85"}, "notes_on_the_results": {"doubts": ["At the saddle none of the step's own bonds is clearly forming or breaking: each is either well beyond a bond's length or little changed by the unstable mode, in which Cl127 moves most. So it's either a very loose saddle or that of another motion on the way, such as a group's turning. Values that rest on it are this path's, and a better path may lie lower.", "This path's product lies 0.6 eV above the lowest that was found in r²SCAN+rVV10, so the rise to it is this path's alone, and the step's may be far lower."]}, "run_times": ["search for the lowest product with the learned potential PET-MAD and D3(BJ), 2 runs (129 to 131 atoms): 524 to 688 s each on 16 vCPUs (AMD EPYC, Intel Xeon).", "first guesses at the step's saddles with the learned potential PET-MAD and D3(BJ), 2 runs (129 to 131 atoms): 464 to 545 s each on 16 vCPUs (AMD EPYC, Intel Xeon).", "relaxations with a learned potential, and not DFT, 2 runs (127 to 129 atoms): 12 to 32 s each on one shared H100.", "checks of the proposed structures with the learned potential PET-MAD and D3(BJ), 3 runs (129 to 131 atoms): 40 to 222 s each on 8 vCPUs (AMD EPYC, Intel Xeon).", "r²SCAN+rVV10 relaxation in VASP, with the learned potential PET-MAD choosing the steps (126 atoms): 1,140 s on 16 vCPUs (Intel Xeon).", "r²SCAN+rVV10 single point in VASP, after a rough start in RPBE, 15 runs (126 to 129 atoms): 469 to 1,812 s each on 32 vCPUs (AMD EPYC, Intel Xeon).", "r²SCAN+rVV10 relaxation of a molecule in VASP, with the learned potential PET-MAD choosing the steps, 2 runs (2 to 5 atoms): 55 to 191 s each on 8 vCPUs (AMD EPYC, Intel Xeon).", "r²SCAN+rVV10 single point of a molecule in VASP, after a rough start in RPBE, 2 runs (2 to 5 atoms): 83 to 210 s each on 8 vCPUs (AMD EPYC).", "r²SCAN+rVV10 relaxation in VASP, with the learned potential PET-MAD choosing the steps, 11 runs (127 to 129 atoms): 548 to 1,770 s each on 32 vCPUs (AMD EPYC, Intel Xeon).", "relaxations with the learned potential PET-MAD and D3(BJ), 2 runs (127 to 129 atoms): 62 to 169 s each on 16 vCPUs (AMD EPYC, Intel Xeon).", "search for the step's paths with the learned potential PET-MAD and D3(BJ) (129 atoms): 4,666 s on 16 vCPUs (Intel Xeon).", "searches for saddles and their ends with a learned potential, and not DFT, 3 runs (129 atoms): 34 to 296 s each on one shared H100.", "turning groups about their bonds, with no energies: 3 s on 4 vCPUs (AMD EPYC).", "r²SCAN+rVV10 search for saddles and their ends in VASP, with the learned potential PET-MAD choosing the steps (129 atoms): 55,567 s on 32 vCPUs (AMD EPYC).", "rev-vdW-DF2 single point in VASP, after a rough start in RPBE, 5 runs (127 to 129 atoms): 400 to 1,458 s each on 16 vCPUs (AMD EPYC, Intel Xeon).", "RPBE single point in VASP, after a rough start in RPBE, 5 runs (127 to 129 atoms): 389 to 720 s each on 16 vCPUs (AMD EPYC, Intel Xeon).", "HSE06-D3(BJ) single point in VASP, after a rough start in RPBE, 5 runs (127 to 129 atoms): 1,749 to 24,884 s each on 32 vCPUs (AMD EPYC, Intel Xeon).", "rev-vdW-DF2 single point of a molecule in VASP, after a rough start in RPBE (2 atoms): 24 s on 8 vCPUs (AMD EPYC).", "RPBE single point of a molecule in VASP, after a rough start in RPBE (2 atoms): 16 s on 8 vCPUs (Intel Xeon).", "HSE06-D3(BJ) single point of a molecule in VASP, after a rough start in RPBE (2 atoms): 24 s on 8 vCPUs (Intel Xeon).", "r²SCAN+rVV10 force constants by finite differences in VASP, 4 runs (127 to 129 atoms): 4,856 to 14,991 s each on 32 vCPUs (AMD EPYC, Intel Xeon).", "r²SCAN+rVV10 force constants by finite differences in VASP (2 atoms): 252 s on 8 vCPUs (Intel Xeon)."]}